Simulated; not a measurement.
{"material": "amorphous SiO₂/largely crystalline HfO₂ with an oxide layer of 75% Yb and 25% Ba", "family": "dipole layers between amorphous silica and largely crystalline hafnia", "design": {"dopant": "Ba", "codopant": "Yb", "share": 75}, "added_cations_1e14_per_cm2": {"Ba": 1.81, "Yb": 5.44}, "method": "Learned potentials made this structure. NEP89 quenched the two films, and PET-MAD relaxed them, and then, with every mass set to 25 u, melted the middle of the stack at 5000 K, held it at 3200 K for 4.5 ps, cooled it to 1400 K in 9 ps and then to 100 K, and relaxed it. r²SCAN in VASP at 420 eV (PAW, Γ point, dipole correction) then relaxed it for up to 12 steps, towards 0.12 eV/Å. Atoms tagged 0 stayed where the potentials put them, and those tagged 2 moved as one body. A threshold shift is the vacuum step of a blank, which is the same stack with a layer of HfO₂, less this stack's. The learned potential is poor for open 4f shells, so it melted Lu in place of Yb, and only the DFT relaxation tells the two apart. There Yb is trivalent, with its 4f electrons held in the core, so their levels are left out of the gap. Our DFT code has no PAW file of Eu, Gd or Yb with 4f in the core, so VASP calculated these cells. The undoped ones are our DFT code's.", "check_against_measurements": "This method missed its check: for six elements, differences between mean shifts were 0.32 V off, where 0.25 was allowed and predicting no change gives 0.44. That supports a large change's direction, and not its size. The other quantities are unchecked. No measured shift was compared for Ba. No measured shift was compared for Yb.", "limits": "There is no silicon channel, gate metal or fixed charge, and the layer was put at the interface by hand. The potentials have no explicit long-range electrostatics. PET-MAD's energies favour large dipoles more than r²SCAN's do, so it probably exaggerates differences between layers. The slab's free faces can set its gap. The melt's height is fixed by an assumed volume for each oxide, which the added thickness mostly repeats.", "note": "This is one small glass. Its step scatters from glass to glass by 0.6 to 1.2 V, depending on the layer, so only the mean of many is a prediction. A state's shares are of its weight inside VASP's PAW spheres, and another division would give other shares.", "zero_of_the_shifts": "The blank only adds HfO₂ to HfO₂, which should shift nothing, yet its vacuum step lies 0.26 ± 0.05 V from that of the stack with no layer, for an unknown cause. So the zero of these shifts is unsure by about that much, and those from the blank were mostly more negative than the measured ones.", "threshold_shift_of_all_cells_V": {"mean": -0.688, "standard_error": 0.084, "cells": 128, "mean_from_the_stack_with_no_layer": -0.423}, "r2SCAN": {"vacuum_step_hafnia_less_silica_eV": -0.648, "slab_gap_eV": 4.21, "highest_filled_state_shares": {"O": 0.85, "Si": 0.0, "Hf": 0.06, "Yb": 0.09, "Ba": 0.0}, "lowest_empty_state_shares": {"O": 0.38, "Si": 0.15, "Hf": 0.31, "Yb": 0.14, "Ba": 0.02}, "threshold_shift_V": -1.737, "largest_force_left_eV_per_angstrom": 0.391, "dopants": {"Ba": {"effective_coordination_number": 5.89, "oxygen_bond_angstrom": 2.819, "share_of_its_oxygens_on_Si": 1.0, "share_of_its_oxygens_on_Hf": 0.08}, "Yb": {"effective_coordination_number": 4.98, "oxygen_bond_angstrom": 2.178, "share_of_its_oxygens_on_Si": 0.55, "share_of_its_oxygens_on_Hf": 0.68}}, "Si_O_Si_bridges": 36, "oxygens_on_one_Si": 24, "O_O_bonds": 0}, "structure_from_the_learned_potentials": {"cell_angstrom": [10.5, 10.5, 29.0], "elements": "O Si Si Si O O O Si O O O Si Si O Si O Si Si Si O Si O O Si O O O Si Si O O O O O Si O O Si O O Si O O O O Si O O Si O O O O Si O Si O O O Si Si O O Si O O O O O O O O Hf O O Hf O O O O Hf O O Hf Hf O Hf O O O Hf O Hf O O O O O Hf O Hf O O O Hf O O Hf O O Hf Hf O O Hf O O O O Hf Hf O O O O Hf O Hf O O Hf O O O Hf O O O Hf O Hf O O Hf Yb Yb O Yb O O O Yb O O O O Ba O Yb Ba O Yb O", "tags": "1110001111100100011011100101100111000101100000110010101100000111001000012121221112122112221111122121211122121111212222112211112222121122222211211111111111111111111", "positions_angstrom": [[0.407, 2.355, 12.966], [0.547, 3.751, 17.506], [6.478, 7.208, 9.005], [1.159, 3.825, 5.837], [6.919, 7.622, 5.853], [6.469, 1.469, 6.074], [10.192, 4.287, 9.836], [9.445, 4.943, 14.066], [5.343, 5.814, 13.687], [10.183, 1.133, 10.078], [5.429, 7.672, 15.662], [8.874, 3.632, 6.162], [10.361, 4.846, 8.338], [1.82, 8.385, 12.71], [3.841, 4.795, 5.641], [1.033, 4.197, 7.424], [7.846, 0.888, 6.752], [7.11, 1.319, 9.752], [4.707, 9.659, 9.743], [4.77, 3.497, 5.242], [6.152, 4.313, 10.154], [9.332, 3.442, 14.769], [9.843, 0.009, 14.439], [8.081, 8.376, 6.736], [1.217, 0.791, 8.074], [0.295, 5.852, 13.968], [1.856, 8.238, 7.254], [4.869, 6.259, 15.143], [0.537, 0.018, 9.355], [8.982, 2.022, 6.456], [10.392, 9.069, 8.706], [7.072, 3.011, 9.708], [5.657, 8.325, 9.822], [6.153, 4.322, 11.737], [2.26, 1.358, 6.971], [3.602, 4.779, 7.24], [3.718, 9.927, 8.464], [6.925, 0.331, 16.15], [2.317, 4.683, 5.048], [7.802, 1.161, 11.189], [2.442, 9.595, 11.816], [7.567, 8.204, 8.296], [1.594, 2.268, 5.822], [10.159, 4.002, 5.211], [4.715, 6.122, 5.319], [6.066, 3.047, 6.125], [3.862, 3.727, 12.917], [5.643, 0.504, 9.906], [0.318, 7.854, 7.73], [0.245, 6.421, 8.504], [2.889, 0.376, 12.668], [8.157, 9.908, 6.195], [8.413, 8.755, 12.943], [4.162, 3.597, 8.182], [8.989, 4.703, 12.527], [5.357, 4.234, 13.141], [7.372, 3.883, 5.601], [3.384, 2.216, 7.783], [7.768, 0.681, 8.337], [3.17, 9.232, 7.088], [5.41, 7.195, 6.329], [4.559, 4.104, 9.682], [6.849, 5.825, 9.811], [8.916, 9.162, 14.408], [5.585, 6.609, 7.844], [2.811, 0.039, 6.195], [3.924, 9.307, 11.112], [9.612, 7.793, 6.609], [8.996, 4.578, 7.485], [4.389, 8.449, 6.397], [5.712, 3.369, 7.697], [3.225, 6.189, 15.374], [4.183, 0.03, 23.523], [9.022, 5.736, 18.781], [5.655, 0.031, 22.138], [3.459, 10.414, 19.9], [2.89, 8.788, 23.895], [8.175, 7.03, 21.944], [4.205, 9.545, 17.889], [7.281, 8.799, 20.299], [8.568, 3.802, 19.702], [8.179, 3.53, 21.945], [9.616, 9.957, 18.897], [4.183, 3.531, 23.526], [6.767, 5.284, 22.429], [2.073, 8.82, 19.866], [5.516, 2.75, 18.858], [5.65, 7.032, 22.136], [0.084, 1.78, 23.946], [0.084, 8.782, 23.948], [3.492, 0.571, 16.384], [4.629, 9.003, 20.444], [3.549, 5.188, 17.268], [6.633, 1.713, 20.211], [2.027, 5.321, 20.362], [2.93, 0.032, 21.937], [5.331, 8.78, 23.951], [2.168, 0.33, 18.02], [9.435, 3.53, 23.526], [4.308, 4.432, 19.031], [1.517, 5.285, 22.424], [4.006, 1.916, 19.886], [7.348, 3.489, 18.125], [6.174, 3.3, 14.15], [1.52, 1.783, 22.422], [0.399, 7.034, 22.133], [4.655, 2.08, 17.232], [6.77, 1.781, 22.431], [7.857, 7.714, 17.642], [1.589, 1.722, 20.364], [5.906, 8.442, 17.422], [7.602, 6.92, 19.617], [5.655, 3.532, 22.139], [7.023, 5.129, 20.354], [1.519, 8.783, 22.421], [0.404, 0.032, 22.132], [0.082, 5.282, 23.948], [5.328, 5.282, 23.952], [9.068, 1.848, 19.85], [2.51, 3.501, 19.872], [9.433, 7.032, 23.525], [8.181, 0.025, 21.945], [2.196, 3.734, 17.654], [7.586, 9.556, 15.326], [0.659, 7.538, 17.091], [7.967, 0.1, 19.697], [2.928, 3.533, 21.942], [9.438, 0.029, 23.525], [8.141, 5.284, 23.899], [8.144, 1.783, 23.9], [9.388, 6.658, 16.799], [2.888, 5.287, 23.895], [3.142, 6.928, 18.029], [7.811, 1.613, 15.898], [6.768, 8.781, 22.429], [2.923, 7.041, 21.939], [0.402, 3.534, 22.133], [2.891, 1.784, 23.894], [4.18, 7.033, 23.524], [5.332, 1.781, 23.951], [2.061, 8.673, 17.773], [0.093, 2.291, 16.919], [8.141, 8.781, 23.902], [10.453, 1.78, 14.889], [0.268, 1.146, 18.826], [1.462, 7.579, 14.707], [5.384, 0.199, 15.558], [9.506, 2.76, 11.256], [9.766, 8.017, 15.153], [8.396, 5.627, 15.229], [5.317, 5.106, 16.277], [3.854, 7.116, 20.065], [2.104, 1.653, 15.181], [0.172, 3.634, 19.082], [1.516, 9.859, 10.498], [2.482, 9.257, 15.848], [6.24, 10.191, 12.804], [5.716, 7.031, 18.81], [2.488, 2.272, 13.186], [9.89, 6.907, 11.504], [0.083, 4.987, 16.677], [7.308, 3.686, 15.827], [6.869, 10.362, 17.749]]}, "structure_after_r2SCAN": {"cell_angstrom": [10.5, 10.5, 29.0], "elements": "O Si Si Si O O O Si O O O Si Si O Si O Si Si Si O Si O O Si O O O Si Si O O O O O Si O O Si O O Si O O O O Si O O Si O O O O Si O Si O O O Si Si O O Si O O O O O O O O Hf O O Hf O O O O Hf O O Hf Hf O Hf O O O Hf O Hf O O O O O Hf O Hf O O O Hf O O Hf O O Hf Hf O O Hf O O O O Hf Hf O O O O Hf O Hf O O Hf O O O Hf O O O Hf O Hf O O Hf Yb Yb O Yb O O O Yb O O O O Ba O Yb Ba O Yb O", "tags": "1110001111100100011011100101100111000101100000110010101100000111001000012121221112122112221111122121211122121111212222112211112222121122222211211111111111111111111", "positions_angstrom": [[0.31, 2.388, 12.807], [0.294, 3.811, 17.298], [6.478, 7.204, 9.008], [1.159, 3.825, 5.837], [6.919, 7.622, 5.853], [6.469, 1.469, 6.074], [10.209, 4.279, 9.821], [9.26, 4.974, 13.901], [5.16, 5.856, 13.527], [10.053, 1.159, 9.974], [5.204, 7.742, 15.488], [8.874, 3.632, 6.162], [10.361, 4.846, 8.338], [1.713, 8.409, 12.612], [3.841, 4.795, 5.641], [1.033, 4.197, 7.424], [7.846, 0.888, 6.752], [7.096, 1.305, 9.746], [4.697, 9.643, 9.734], [4.77, 3.497, 5.242], [6.156, 4.309, 10.137], [9.121, 3.448, 14.551], [9.688, 0.06, 14.292], [8.081, 8.376, 6.736], [1.217, 0.791, 8.074], [0.124, 5.87, 13.839], [1.856, 8.238, 7.254], [4.679, 6.313, 14.979], [0.477, 0.053, 9.332], [8.982, 2.022, 6.456], [10.392, 9.069, 8.706], [7.087, 3.009, 9.691], [5.656, 8.32, 9.824], [6.104, 4.28, 11.714], [2.26, 1.358, 6.971], [3.602, 4.779, 7.24], [3.718, 9.927, 8.464], [6.701, 0.368, 15.97], [2.317, 4.683, 5.048], [7.733, 1.172, 11.207], [2.4, 9.617, 11.778], [7.567, 8.204, 8.296], [1.594, 2.268, 5.822], [10.159, 4.002, 5.211], [4.715, 6.122, 5.319], [6.066, 3.047, 6.125], [3.661, 3.832, 12.667], [5.62, 0.497, 9.885], [0.318, 7.854, 7.73], [0.245, 6.421, 8.504], [2.931, 0.356, 12.663], [8.157, 9.908, 6.195], [8.281, 8.804, 12.756], [4.162, 3.597, 8.182], [8.864, 4.752, 12.342], [5.154, 4.269, 13.018], [7.372, 3.883, 5.601], [3.384, 2.216, 7.783], [7.768, 0.681, 8.337], [3.17, 9.232, 7.088], [5.41, 7.195, 6.329], [4.559, 4.105, 9.67], [6.853, 5.817, 9.802], [8.746, 9.223, 14.228], [5.585, 6.609, 7.844], [2.811, 0.039, 6.195], [3.858, 9.265, 11.06], [9.612, 7.793, 6.609], [8.996, 4.578, 7.485], [4.389, 8.449, 6.397], [5.712, 3.369, 7.697], [3.03, 6.229, 15.196], [3.892, 0.089, 23.283], [8.766, 5.778, 18.594], [5.365, 0.09, 21.898], [3.189, 10.483, 19.697], [2.6, 8.847, 23.656], [7.885, 7.089, 21.704], [3.954, 9.604, 17.695], [6.991, 8.849, 20.059], [8.3, 3.863, 19.488], [7.888, 3.59, 21.705], [9.337, 10.0, 18.69], [3.893, 3.59, 23.286], [6.477, 5.343, 22.19], [1.792, 8.903, 19.666], [5.235, 2.804, 18.675], [5.36, 7.091, 21.896], [-0.206, 1.839, 23.706], [-0.207, 8.841, 23.709], [3.261, 0.593, 16.215], [4.348, 9.059, 20.226], [3.336, 5.26, 17.095], [6.346, 1.743, 19.996], [1.742, 5.375, 20.137], [2.639, 0.091, 21.698], [5.04, 8.839, 23.712], [1.914, 0.378, 17.818], [9.144, 3.59, 23.287], [4.035, 4.491, 18.839], [1.226, 5.344, 22.184], [3.722, 1.982, 19.674], [7.07, 3.538, 17.936], [5.845, 3.311, 14.096], [1.23, 1.842, 22.183], [0.109, 7.093, 21.894], [4.394, 2.114, 17.057], [6.48, 1.84, 22.192], [7.594, 7.744, 17.431], [1.316, 1.783, 20.138], [5.656, 8.504, 17.255], [7.337, 6.968, 19.402], [5.364, 3.591, 21.899], [6.752, 5.18, 20.13], [1.229, 8.842, 22.182], [0.114, 0.092, 21.893], [-0.209, 5.341, 23.709], [5.038, 5.341, 23.712], [8.78, 1.908, 19.605], [2.23, 3.564, 19.653], [9.142, 7.091, 23.286], [7.891, 0.084, 21.706], [1.939, 3.852, 17.426], [7.392, 9.641, 15.1], [0.419, 7.548, 16.934], [7.697, 0.146, 19.494], [2.637, 3.592, 21.702], [9.147, 0.088, 23.285], [7.851, 5.343, 23.66], [7.854, 1.842, 23.661], [9.136, 6.721, 16.605], [2.597, 5.346, 23.655], [2.904, 6.997, 17.83], [7.547, 1.677, 15.733], [6.478, 8.84, 22.189], [2.633, 7.1, 21.7], [0.112, 3.593, 21.894], [2.601, 1.843, 23.655], [3.89, 7.092, 23.284], [5.041, 1.84, 23.712], [1.794, 8.714, 17.618], [-0.126, 2.34, 16.711], [7.851, 8.84, 23.662], [10.3, 1.83, 14.701], [-0.002, 1.187, 18.609], [1.273, 7.597, 14.574], [5.155, 0.215, 15.398], [9.385, 2.795, 11.183], [9.557, 8.059, 14.986], [8.177, 5.662, 15.014], [5.119, 5.167, 16.117], [3.627, 7.165, 19.869], [1.911, 1.712, 15.015], [-0.081, 3.672, 18.869], [1.477, 10.002, 10.5], [2.234, 9.278, 15.69], [6.049, 10.235, 12.744], [5.457, 7.08, 18.61], [2.38, 2.286, 13.029], [9.809, 6.98, 11.412], [-0.241, 5.017, 16.469], [7.106, 3.748, 15.686], [6.638, 10.385, 17.558]]}, "run_times": ["melt and quench of 2 cells with the learned potential PET-MAD, 64 runs (163 atoms): 3,443 to 9,035 s each on 4 vCPUs (AMD EPYC, Intel Xeon).", "r²SCAN relaxation in VASP, 128 runs (163 atoms): 1,469 to 5,126 s each on 16 vCPUs (AMD EPYC, Intel Xeon).", "HSE06 single point in VASP, 4 runs (163 atoms): 1,320 to 2,649 s each on 16 vCPUs (AMD EPYC, Intel Xeon)."]}